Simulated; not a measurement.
{"formula": "La2Ru2CP2", "space_group": "C2/m", "property": "Mössbauer parameters", "of": {"nucleus": "99Ru"}, "method": {"name": "r²SCAN", "program": "dft", "known_error": "In our tests its isomer shifts missed 11 measured ones by 0.06 mm/s on average, of a range of 1.9."}, "notes": ["The parameters are for atoms at rest. Velocities are for the γ ray of 89.4 keV. The coupling is eQVzz, for the excited level's tabulated quadrupole moment Q of +231 mb (Stone, IAEA, INDC(NDS)-0833, 2021).", "The isomer shift is against Ru metal, from the density at the nucleus by a straight line that is fitted to the measured shifts of 11 sites. Four of those are complex ions, which we calculated in salts of our own choice. We haven't compared this nucleus's calculated couplings with measured ones."], "values": {"sites": {"Ru": {"isomer_shift_mm_per_s": -0.2, "quadrupole_coupling_mm_per_s": -0.19, "Vzz_1e21_V_per_m2": -2.49, "asymmetry": 0.33, "Vzz_axis": "along b"}}}, "structure": {"cell": {"a": 11.181, "b": 4.024, "c": 6.993, "beta": 125}, "sites": [["La", "4i", 0.436, 0, 0.6831], ["Ru", "4i", 0.1923, 0, 0.0755], ["C", "2a", 0, 0, 0], ["P", "4i", 0.1906, 0, 0.7349]], "relaxed_in": "r²SCAN", "starting_structure": "a calculated one from the Alexandria database"}, "ground_state": {"method": "r²SCAN", "program": "dft", "energy_above_hull_meV_per_atom": 19, "magnetic_order": "none"}, "notes_on_the_results": {"notes": ["By Löwdin's projections, Ru's d orbitals hold 7.28 electrons, and dxy + dx²−y² − (dxz + dyz)/2 − dz² is −0.10, with z along the axis of Vzz. These counts move charge from anions to cations, so they compare only between sites with like neighbours, and to about 0.03 electron. A positive imbalance makes Vzz more positive, but uneven p orbitals, which aren't counted, often outweigh it."]}, "run_times": {"this_property": ["r²SCAN single point with electric field gradients, 2 runs (7 atoms): 14 s (1,536 k-points) and 33 s (3,267 k-points) on 16 vCPUs (AMD EPYC).", "r²SCAN single point (7 atoms, 672 k-points): 36 s on 4 vCPUs (AMD EPYC).", "Together these used 15 vCPU-minutes."]}}